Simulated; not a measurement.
{"formula": "C8H12Cl2O4", "space_group": "P2_1/c", "property": "relaxed structure and formation energy", "method": {"name": "r²SCAN+rVV10", "program": "dft", "known_error": "On molecular and organic crystals with hydrogen in our tests, none with a Hubbard U, it put 14 formation energies 0.1 eV per atom below their measured enthalpies, and made volumes 5% too small, on average. Its competing phases and elements may have used any of our builds. Put on one zero, their energies agreed within 0.13 meV per atom in nine of ten, but about one magnetic run in fifty ended in another state."}, "notes": ["The hull is built from a list of measured and predicted phases of these elements, in the same method. Most of those were relaxed by a learned potential and then loosely by DFT, which in a few left the potential's cell as it was.", "The formation energy leaves out zero-point energy, which matters with so much hydrogen.", "The cohesive energy is relative to free atoms, and not to free molecules.", "An organic compound can lie far above the hull and still keep, since its bonds change only over high barriers.", "The groups are judged by their atoms' distances, and leave out bonds to metals.", "A label such as C1 counts that element's sites, in the structure's order.", "The formation energy is relative to graphite, H₂ molecules, O₂ molecules and Cl₂ molecules.", "Our list of phases has no other structure of this formula, so none was compared.", "In a crystal of molecules, the gap in r²SCAN+rVV10 was typically 35 to 45% narrower than by G₀W₀ in our tests."], "values": {"formation_energy_eV_per_atom": -0.444, "energy_above_hull_meV_per_atom": 205, "cohesive_energy_eV_per_atom": 4.43, "band_gap_eV": 5.65, "gap_is_direct": false, "least_direct_gap_eV": 5.67, "density_g_per_cm3": 1.59, "volume_Å3_per_atom": 9.79, "magnetic_order": "none", "covalent_groups_of_non_metals_per_formula_unit": {"C8H12Cl2O4": 1}, "dimensions_of_bonding": 0, "is_polar": false, "nearest_neighbours_Å": {"C–H": 1.09, "C–O": 1.21, "C–Cl": 1.78}, "neighbours": {"C1": "2 H at 1.09 and 1.10 Å (107° apart) and 2 C at 1.51 and 1.52 Å (C–C–C 113°)", "C2": "2 H at 1.09 Å (109° apart), 1 O at 1.45 Å and 1 C at 1.51 Å (O–C–C 107°)", "C3": "2 H at 1.09 Å (109° apart), 1 C at 1.51 Å and 1 Cl at 1.78 Å (C–C–Cl 112°)", "C4": "2 O at 1.21 and 1.33 Å (125° apart) and 1 C at 1.51 Å", "H1, H2, H3, H4, H5 and H6": "1 C at 1.09 to 1.10 Å", "O1": "2 C at 1.33 and 1.45 Å (116° apart)", "O2": "1 C at 1.21 Å", "Cl": "1 C at 1.78 Å"}, "lowest_mixture_of_other_formulas": [{"formula": "(H3O)Cl·2H2O", "space_group": "Cc", "share_of_atoms": 0.423, "formation_energy_eV_per_atom": -1.036, "structure_is_from": "the Materials Project"}, {"formula": "C", "share_of_atoms": 0.288}, {"formula": "(H3O)Cl", "space_group": "R3m", "share_of_atoms": 0.192, "formation_energy_eV_per_atom": -0.969, "structure_is_from": "the Materials Project"}, {"formula": "CH4", "space_group": "I-43m", "share_of_atoms": 0.096, "formation_energy_eV_per_atom": -0.258, "structure_is_from": "the Materials Project"}], "energy_above_that_mixture_meV_per_atom": 205}, "structure": {"cell": {"a": 7.834, "b": 9.579, "c": 6.912, "beta": 100.99}, "sites": [["C", "4e", 0.0165, 0.0751, 0.4723], ["C", "4e", 0.143, 0.1495, 0.6302], ["C", "4e", 0.3947, 0.5596, 0.7493], ["C", "4e", 0.4395, 0.1301, 0.7779], ["H", "4e", 0.0659, 0.0771, 0.3343], ["H", "4e", 0.105, 0.6343, 0.0539], ["H", "4e", 0.1023, 0.1455, 0.7727], ["H", "4e", 0.163, 0.2582, 0.5922], ["H", "4e", 0.3571, 0.6047, 0.8799], ["H", "4e", 0.413, 0.0524, 0.271], ["O", "4e", 0.3084, 0.0779, 0.648], ["O", "4e", 0.4269, 0.2225, 0.8936], ["Cl", "4e", 0.222, 0.5876, 0.5451]], "relaxed_in": "r²SCAN+rVV10", "before_relaxation": {"source": "a measured one from the Crystallography Open Database", "space_group": "P2_1/c", "cell": {"a": 7.976, "b": 9.892, "c": 7.22, "beta": 102.22}, "sites": [["C", "4e", 0.0145, 0.0733, 0.4755], ["C", "4e", 0.1394, 0.1456, 0.6273], ["C", "4e", 0.4034, 0.5621, 0.7484], ["C", "4e", 0.4344, 0.1324, 0.7694], ["H", "4e", 0.0565, 0.0758, 0.3589], ["H", "4e", 0.0944, 0.6206, 0.0468], ["H", "4e", 0.1025, 0.1404, 0.7468], ["H", "4e", 0.1467, 0.2401, 0.594], ["H", "4e", 0.3716, 0.5913, 0.8645], ["H", "4e", 0.4244, 0.0345, 0.258], ["O", "4e", 0.3051, 0.0807, 0.6439], ["O", "4e", 0.4226, 0.2223, 0.8761], ["Cl", "4e", 0.2315, 0.5933, 0.557]]}}, "measured": ["Measured at an unlisted temperature: a = 7.976 Å, b = 9.892 Å, c = 7.220 Å and β = 102.22° (Acta Crystallographica C, 2004; COD 2014575). The relaxed volume is 8.5% smaller. In the measured cell, the relaxed fractional coordinates put every atom but H within 0.13 Å of its measured place, and every H within 0.23 Å. A measured place of H is often rough, above all where it was found with X-rays, which hardly see H and put it too near the atom that it is bonded to."], "notes_on_the_results": {"notes": ["DFT reaches this structure both by itself and after a learned potential has taken the relaxation's first steps. No distortion of lower symmetry was looked for, except any that an order of spins or orbitals brings, so the crystal may be unstable against one.", "Its volume ends 9% smaller than in the measured structure from which it began. The calculation leaves out thermal and zero-point expansion.", "The strongest bonds, judged by their lengths, form separate C₈H₁₂O₄Cl₂ groups, and the shortest contact between those is H–O at 2.31 Å. Between atoms other than H it is O–O at 2.87 Å.", "No moments survive from a start with parallel spins.", "The band gap is indirect, from Γ to a point near k = (0.06, 0, 0.28). At their nearest, the two edges' k-points lie 0.27 Å⁻¹ apart. The least direct gap lies at a point near k = (0, 0.17, 0). Here k is in the reciprocal axes of the conventional cell."]}, "run_times": {"relaxation_and_ground_state": ["The learned potential PET-MAD, first guess at the structure, which DFT may not use (52 atoms): 29 s on 4 vCPUs (Intel Xeon).", "r²SCAN+rVV10 single point, 2 runs (52 atoms, 20 k-points, spin-polarised): 9 to 12 s each on 16 vCPUs (AMD EPYC).", "r²SCAN+rVV10 relaxation, 4 runs (52 atoms): from 15 s (12 k-points, 10 steps) to 22 s (20 k-points, 14 steps) on 16 vCPUs (AMD EPYC), summing to 69 s.", "r²SCAN+rVV10 single point with band energies, 2 runs (52 atoms, 20 k-points): 10 s (bands at 35 k-points) and 14 s (bands at 65 k-points) on 16 vCPUs (AMD EPYC).", "Together these used 32 vCPU-minutes."]}}